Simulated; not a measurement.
{"material": "amorphous SiO₂/largely crystalline HfO₂ with an oxide layer of 75% Sr and 25% Nd", "family": "dipole layers between amorphous silica and largely crystalline hafnia", "design": {"dopant": "Nd", "codopant": "Sr", "share": 75}, "added_cations_1e14_per_cm2": {"Nd": 1.81, "Sr": 5.44}, "method": "Learned potentials made this structure. NEP89 quenched the two films, and PET-MAD relaxed them, and then, with every mass set to 25 u, melted the middle of the stack at 5000 K, held it at 3200 K for 4.5 ps, cooled it to 1400 K in 9 ps and then to 100 K, and relaxed it. r²SCAN in our DFT code at 500 eV (PAW, Γ point, dipole correction) then relaxed it for up to 12 steps, towards 0.12 eV/Å. Atoms tagged 0 stayed where the potentials put them, and those tagged 2 moved as one body. The undoped stacks' and crystalline oxides' values were calculated beforehand in our DFT code, with the same PAW files. A threshold shift is the vacuum step of a blank, which is the same stack with a layer of HfO₂, less this stack's. The learned potential is poor for open 4f shells, so it melted La in place of Nd, and only the DFT relaxation tells the two apart. There Nd is trivalent, with its 4f electrons held in the core, so their levels are left out of the gap.", "check_against_measurements": "This method missed its check: for six elements, differences between mean shifts were 0.32 V off, where 0.25 was allowed and predicting no change gives 0.44. That supports a large change's direction, and not its size. The other quantities are unchecked. No measured shift was compared for Nd. Measured with Sr alone, in other stacks: the most negative of five caps of unknown dose (Kirsch et al., Applied Physics Letters, 2008), whose shifts were 0.25 to 0.6 V in size (Sivasubramani et al., VLSI Symposium 2007).", "limits": "There is no silicon channel, gate metal or fixed charge, and the layer was put at the interface by hand. The potentials have no explicit long-range electrostatics. PET-MAD's energies favour large dipoles more than r²SCAN's do, so it probably exaggerates differences between layers. The slab's free faces can set its gap. The melt's height is fixed by an assumed volume for each oxide, which the added thickness mostly repeats.", "note": "This is one small glass. Its step scatters from glass to glass by 0.6 to 1.2 V, depending on the layer, so only the mean of many is a prediction. A state's shares are as our DFT code divides it among the atoms, and another division would give other shares.", "caution": "Some of these results are doubtful; see the notes after them.", "zero_of_the_shifts": "The blank only adds HfO₂ to HfO₂, which should shift nothing, yet its vacuum step lies 0.26 ± 0.05 V from that of the stack with no layer, for an unknown cause. So the zero of these shifts is unsure by about that much, and those from the blank were mostly more negative than the measured ones.", "threshold_shift_of_all_cells_V": {"mean": -0.955, "standard_error": 0.083, "cells": 128, "mean_from_the_stack_with_no_layer": -0.69}, "r2SCAN": {"vacuum_step_hafnia_less_silica_eV": -1.17, "slab_gap_eV": 3.649, "highest_filled_state_shares": {"Si": 0.0, "O": 0.92, "Hf": 0.01, "Nd": 0.03, "Sr": 0.04}, "lowest_empty_state_shares": {"Si": 0.0, "O": 0.39, "Hf": 0.61, "Nd": 0.0, "Sr": 0.0}, "threshold_shift_V": -0.078, "largest_force_left_eV_per_angstrom": 0.061, "dopants": {"Nd": {"effective_coordination_number": 5.63, "oxygen_bond_angstrom": 2.377, "share_of_its_oxygens_on_Si": 0.23, "share_of_its_oxygens_on_Hf": 0.77}, "Sr": {"effective_coordination_number": 4.58, "oxygen_bond_angstrom": 2.503, "share_of_its_oxygens_on_Si": 0.71, "share_of_its_oxygens_on_Hf": 0.24}}, "Si_O_Si_bridges": 43, "oxygens_on_one_Si": 10, "O_O_bonds": 0}, "structure_from_the_learned_potentials": {"cell_angstrom": [10.5, 10.5, 29.0], "elements": "Si O O O O O O Si O Si O O Si O Si Si O O O O O O O Si O Si Si Si O Si O O Si O Si O O O Si Si O O O O O O Si Si O O O O O O Si Si O O O O O Si Si O O O O Si O Si O Si Hf O O Hf O O Hf Hf Hf O O Hf O O Hf O O O O O O Hf Hf O O Hf O O O O O O O O Hf O O Hf O O Hf Hf O O Hf O O O O O O Hf O Hf O O O Hf O O O Hf Hf Hf Hf O O O O O Hf Hf O O O O Nd O Sr Sr O Sr O Sr Nd O Sr Sr O", "tags": "11101010101011101001100101010110001111101001011000011100110100110100000121111222111222112121221211121112111222122122121122212111121221212121222211111111111111111", "positions_angstrom": [[8.254, 3.403, 11.602], [2.761, 10.278, 11.783], [1.39, 5.881, 13.764], [4.388, 4.452, 6.063], [2.086, 8.077, 12.702], [7.135, 4.186, 5.996], [1.645, 1.954, 11.705], [8.097, 5.47, 6.372], [6.93, 2.495, 11.984], [2.338, 1.19, 5.808], [6.286, 1.255, 9.817], [5.652, 2.505, 7.441], [5.492, 7.249, 9.65], [6.99, 6.564, 9.868], [2.418, 7.131, 13.984], [0.326, 8.301, 8.433], [8.096, 8.831, 11.652], [5.387, 7.601, 8.041], [7.51, 8.94, 6.974], [6.212, 0.012, 12.263], [3.119, 4.011, 13.1], [2.685, 3.723, 7.776], [7.8, 0.941, 7.565], [0.592, 2.916, 10.934], [9.202, 10.196, 5.419], [5.967, 1.351, 11.396], [0.176, 9.542, 5.75], [1.575, 4.34, 13.182], [9.549, 5.746, 5.671], [3.009, 1.249, 11.185], [9.97, 6.981, 11.831], [5.148, 8.707, 5.779], [6.307, 1.23, 8.212], [0.181, 9.492, 7.364], [1.443, 9.581, 12.513], [8.482, 4.182, 12.945], [9.527, 8.285, 9.464], [4.398, 6.308, 10.353], [7.358, 5.206, 9.093], [5.132, 10.328, 6.035], [0.769, 3.398, 14.174], [1.743, 5.409, 5.835], [5.978, 4.854, 8.277], [0.923, 4.373, 11.617], [0.517, 6.892, 7.642], [3.197, 1.588, 9.605], [5.442, 7.125, 14.391], [0.481, 6.482, 6.068], [0.49, 7.967, 5.283], [2.345, 2.781, 5.35], [3.814, 0.568, 5.49], [5.647, 8.608, 10.579], [1.619, 8.411, 9.344], [9.559, 2.49, 11.227], [2.765, 4.144, 6.205], [6.256, 7.944, 6.71], [7.769, 4.149, 10.242], [6.074, 8.209, 13.28], [8.501, 5.274, 7.947], [4.444, 1.826, 11.721], [6.557, 0.323, 5.373], [7.849, 10.387, 6.303], [6.527, 8.946, 11.884], [0.113, 9.549, 11.604], [1.267, 0.123, 5.178], [0.94, 2.841, 9.364], [5.297, 0.058, 7.661], [2.272, 2.344, 8.521], [1.971, 1.234, 7.391], [5.749, 4.013, 6.887], [7.004, 6.656, 6.092], [9.572, 8.336, 11.108], [10.102, 2.269, 23.387], [5.18, 2.198, 14.722], [7.394, 5.88, 18.002], [0.823, 5.779, 19.613], [2.812, 0.215, 16.234], [3.704, 4.017, 23.813], [2.262, 7.516, 22.292], [4.853, 5.766, 23.38], [3.276, 3.857, 18.445], [4.933, 4.31, 19.505], [7.697, 9.234, 18.104], [10.1, 5.768, 23.395], [6.102, 5.767, 21.795], [6.144, 0.516, 23.761], [0.53, 2.243, 19.6], [2.052, 3.972, 20.18], [8.953, 7.519, 23.822], [7.555, 0.955, 15.992], [8.956, 0.525, 23.822], [2.075, 0.478, 20.083], [8.954, 4.016, 23.817], [4.851, 9.263, 23.385], [0.728, 9.262, 19.764], [0.852, 9.261, 21.81], [9.721, 2.366, 18.01], [8.753, 4.129, 18.143], [9.866, 8.083, 16.28], [0.895, 4.019, 23.76], [9.994, 0.358, 19.491], [2.289, 5.652, 18.228], [1.923, 2.305, 18.067], [3.38, 9.265, 21.998], [7.387, 7.535, 20.205], [4.629, 9.732, 18.426], [8.507, 0.726, 17.682], [8.632, 2.269, 21.998], [0.896, 0.518, 23.76], [7.518, 7.518, 22.288], [7.181, 2.548, 18.045], [3.704, 7.516, 23.812], [10.103, 9.267, 23.397], [6.262, 5.847, 19.701], [8.631, 9.27, 22.011], [3.376, 5.766, 21.996], [0.934, 9.529, 15.955], [0.859, 2.267, 21.804], [4.414, 1.961, 18.669], [6.925, 0.564, 20.026], [0.85, 5.771, 21.808], [3.383, 2.265, 22.003], [6.145, 4.023, 23.76], [6.078, 2.453, 19.678], [3.705, 0.514, 23.816], [6.232, 9.144, 19.556], [5.05, 7.342, 19.227], [4.003, 4.145, 16.639], [10.001, 7.72, 19.445], [7.518, 0.519, 22.293], [1.963, 7.532, 20.191], [8.63, 5.769, 22.007], [6.144, 7.513, 23.756], [8.862, 7.433, 17.857], [7.515, 4.019, 22.288], [3.074, 0.493, 18.213], [4.851, 2.266, 23.392], [10.095, 4.051, 19.809], [6.105, 2.273, 21.81], [7.402, 4.056, 20.137], [0.894, 7.518, 23.77], [6.105, 9.262, 21.803], [2.266, 4.016, 22.287], [2.268, 0.515, 22.289], [8.564, 4.084, 16.117], [10.104, 0.361, 16.452], [2.164, 7.826, 15.4], [3.967, 6.66, 13.769], [6.205, 3.683, 15.891], [5.21, 7.915, 15.76], [1.954, 6.565, 10.567], [5.151, 4.707, 12.264], [6.333, 5.789, 14.345], [9.229, 6.067, 14.076], [1.073, 10.145, 13.989], [5.627, 10.418, 15.115], [3.512, 7.547, 17.549], [1.704, 9.248, 17.966], [2.862, 2.466, 15.17], [9.35, 2.167, 14.736], [10.03, 5.732, 17.95]]}, "structure_after_r2SCAN": {"cell_angstrom": [10.5, 10.5, 29.0], "elements": "Si O O O O O O Si O Si O O Si O Si Si O O O O O O O Si O Si Si Si O Si O O Si O Si O O O Si Si O O O O O O Si Si O O O O O O Si Si O O O O O Si Si O O O O Si O Si O Si Hf O O Hf O O Hf Hf Hf O O Hf O O Hf O O O O O O Hf Hf O O Hf O O O O O O O O Hf O O Hf O O Hf Hf O O Hf O O O O O O Hf O Hf O O O Hf O O O Hf Hf Hf Hf O O O O O Hf Hf O O O O Nd O Sr Sr O Sr O Sr Nd O Sr Sr O", "tags": "11101010101011101001100101010110001111101001011000011100110100110100000121111222111222112121221211121112111222122122121122212111121221212121222211111111111111111", "positions_angstrom": [[8.356, 3.446, 11.576], [2.912, 10.324, 11.49], [1.646, 6.04, 13.65], [4.388, 4.452, 6.063], [2.312, 8.187, 12.566], [7.135, 4.186, 5.996], [1.806, 2.042, 11.687], [8.097, 5.47, 6.372], [7.081, 2.506, 11.93], [2.338, 1.19, 5.808], [6.32, 1.265, 9.81], [5.652, 2.505, 7.441], [5.556, 7.31, 9.647], [7.009, 6.529, 9.896], [2.694, 7.279, 13.865], [0.326, 8.301, 8.433], [8.268, 8.974, 11.604], [5.387, 7.601, 8.041], [7.51, 8.94, 6.974], [6.315, 0.054, 12.236], [3.343, 4.262, 12.704], [2.685, 3.723, 7.776], [7.8, 0.941, 7.565], [0.697, 2.962, 10.947], [9.202, 10.196, 5.419], [6.062, 1.403, 11.403], [0.176, 9.542, 5.75], [1.816, 4.523, 13.016], [9.549, 5.746, 5.671], [3.152, 1.35, 11.104], [10.141, 7.072, 11.778], [5.148, 8.707, 5.779], [6.307, 1.23, 8.212], [0.181, 9.492, 7.364], [1.648, 9.663, 12.304], [8.527, 4.313, 12.871], [9.532, 8.307, 9.433], [4.449, 6.415, 10.356], [7.368, 5.191, 9.084], [5.132, 10.328, 6.035], [1.157, 3.538, 14.054], [1.743, 5.409, 5.835], [5.978, 4.854, 8.277], [0.988, 4.462, 11.534], [0.517, 6.892, 7.642], [3.334, 1.732, 9.545], [5.705, 7.208, 14.317], [0.481, 6.482, 6.068], [0.49, 7.967, 5.283], [2.345, 2.781, 5.35], [3.814, 0.568, 5.49], [5.818, 8.684, 10.504], [1.629, 8.431, 9.319], [9.688, 2.522, 11.326], [2.765, 4.144, 6.205], [6.256, 7.944, 6.71], [7.858, 4.123, 10.184], [6.321, 8.234, 13.172], [8.501, 5.274, 7.947], [4.55, 1.891, 11.712], [6.557, 0.323, 5.373], [7.849, 10.387, 6.303], [6.696, 9.022, 11.811], [0.267, 9.626, 11.48], [1.267, 0.123, 5.178], [0.942, 2.792, 9.365], [5.297, 0.058, 7.661], [2.272, 2.344, 8.521], [1.971, 1.234, 7.391], [5.749, 4.013, 6.887], [7.004, 6.656, 6.092], [9.707, 8.414, 11.063], [10.744, 2.68, 22.948], [5.634, 2.309, 14.346], [7.932, 6.262, 17.582], [1.401, 6.156, 19.182], [3.348, 0.496, 15.852], [4.346, 4.428, 23.374], [2.903, 7.927, 21.852], [5.494, 6.177, 22.94], [3.835, 4.209, 17.977], [5.492, 4.723, 19.038], [8.194, 9.596, 17.708], [10.742, 6.179, 22.956], [6.744, 6.178, 21.355], [6.786, 0.927, 23.322], [1.104, 2.639, 19.203], [2.655, 4.354, 19.753], [9.594, 7.93, 23.383], [7.963, 1.307, 15.758], [9.597, 0.936, 23.382], [2.65, 0.868, 19.674], [9.595, 4.428, 23.378], [5.492, 9.674, 22.946], [1.248, 9.669, 19.383], [1.493, 9.672, 21.371], [10.205, 2.715, 17.708], [9.298, 4.51, 17.736], [10.275, 8.412, 15.966], [1.537, 4.43, 23.32], [10.535, 0.749, 19.195], [2.842, 5.996, 17.777], [2.451, 2.67, 17.628], [4.021, 9.676, 21.558], [8.003, 7.924, 19.74], [5.184, 10.133, 17.993], [8.931, 1.117, 17.453], [9.273, 2.68, 21.558], [1.537, 0.929, 23.321], [8.159, 7.929, 21.849], [7.666, 3.006, 17.649], [4.345, 7.927, 23.373], [10.744, 9.678, 22.958], [6.807, 6.245, 19.272], [9.272, 9.681, 21.571], [4.018, 6.178, 21.557], [1.317, 9.796, 15.682], [1.5, 2.678, 21.365], [4.933, 2.324, 18.34], [7.54, 0.989, 19.509], [1.492, 6.182, 21.369], [4.024, 2.676, 21.564], [6.786, 4.434, 23.321], [6.6, 2.891, 19.276], [4.346, 0.925, 23.377], [6.761, 9.531, 19.147], [5.6, 7.768, 18.915], [4.594, 4.333, 16.195], [10.598, 8.073, 19.114], [8.16, 0.93, 21.854], [2.604, 7.935, 19.727], [9.271, 6.18, 21.568], [6.785, 7.924, 23.317], [9.346, 7.798, 17.595], [8.157, 4.43, 21.849], [3.604, 0.877, 17.802], [5.492, 2.677, 22.953], [10.694, 4.452, 19.407], [6.746, 2.684, 21.37], [7.981, 4.476, 19.72], [1.536, 7.93, 23.33], [6.747, 9.673, 21.364], [2.908, 4.427, 21.848], [2.909, 0.926, 21.85], [9.094, 4.365, 15.747], [10.524, 0.635, 16.235], [2.519, 8.06, 15.244], [4.23, 6.775, 13.687], [6.748, 3.765, 15.497], [5.544, 8.052, 15.658], [2.052, 6.579, 10.512], [5.455, 4.917, 12.13], [6.604, 5.884, 14.254], [9.473, 6.173, 14.032], [1.354, 10.364, 13.734], [6.017, 10.584, 15.03], [3.922, 7.98, 17.368], [2.216, 9.645, 17.608], [3.373, 2.688, 14.768], [9.793, 2.232, 14.415], [10.561, 6.122, 17.562]]}, "notes_on_the_results": {"known_limit": "Where our DFT code holds a lanthanide's 4f shell in the core, it uses pslibrary's PAW files with an added f projector. That projector was set by agreement with VASP, so a repeat in VASP isn't wholly independent. "}, "run_times": ["melt and quench of 2 cells with the learned potential PET-MAD, 64 runs (161 atoms): 1,930 to 5,712 s each on 4 vCPUs (AMD EPYC, Intel Xeon).", "r²SCAN relaxation in our DFT code, 128 runs (161 atoms): 146 to 1,354 s each on 16 vCPUs (AMD EPYC, Intel Xeon).", "HSE06 single point in our DFT code, 4 runs (161 atoms): 535 to 1,103 s each on 16 vCPUs (AMD EPYC, Intel Xeon)."]}